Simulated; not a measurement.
{"formula": "Sc5Pt", "space_group": "C2/m", "property": "Bader charges", "method": {"name": "r²SCAN, with Bader's analysis of an all-electron density by linearised augmented plane waves (LAPW), on the structure that was relaxed by PAW", "program": "The DFT code, after a first analysis in the DFT code", "known_error": "LAPW is used since a first analysis by PAW showed a very flat density between the atoms. There a small change of the density can create, remove or multiply the electrons outside the atoms, and the DFT code warns that even a small error or strain can change an atom's charge by over 1 e. We give no figure for LAPW's own error, and these values are for one functional, one volume and one k-mesh, and for its default basis. A larger basis can still change or remove a faint maximum."}, "notes": ["Sites are numbered by element in the order of the structure's list, and are given only where an element's atoms differ by 0.05 e or more.", "A Bader charge is not an oxidation state: in a salt it's usually smaller, and in an alloy it also counts how the atoms share the space.", "Our own script averages the atoms' charges, and gives any maximum of the density on a bond between two like atoms of a non-metal or metalloid to those atoms.", "Electrons between the atoms, as in an electride, count as an atom's unless the density has a maximum there.", "The values leave out spin–orbit coupling.", "The remaining notes are on the crystal's structure and ground state.", "r²SCAN can give a metal moments that are too large, or that the real one lacks, and can choose the wrong order."], "values": {"mean_charges_e": {"Sc": 0.58, "Pt": -2.9}, "charges_of_unlike_sites_e": {"Sc1": 0.34, "Sc2": 0.55, "Sc3": 0.72}, "mean_basin_volumes_Å3": {"Sc": 20.0, "Pt": 35.0}}, "structure": {"cell": {"a": 11.155, "b": 3.417, "c": 7.64, "beta": 112.08}, "sites": [["Sc", "2a", 0, 0, 0], ["Sc", "4i", 0.3317, 0, 0.2044], ["Sc", "4i", 0.3606, 0, 0.6321], ["Pt", "2c", 0, 0, 0.5]], "relaxed_in": "r²SCAN", "starting_structure": "a calculated one from the Alexandria database"}, "ground_state": {"method": "r²SCAN", "program": "dft", "energy_above_hull_meV_per_atom": 85, "magnetic_order": "ferromagnetic"}, "notes_on_the_results": {"notes": ["LAPW finds no maxima of the density that belong to no atom, but a small change of the density could create some.", "A run by PAW on the same build, with a cutoff of 700 eV, has no electrons outside the atoms, and the same charges within 0.02 e.", "The LAPW run was spin-polarised, and its cell of 6 atoms ended with an absolute magnetisation of 2.36 μB, for the first analysis's 2.31."]}, "run_times": {"this_property": ["r²SCAN single point with Bader charges (6 atoms, 900 k-points, spin-polarised): 41 s on 16 vCPUs (AMD EPYC).", "r²SCAN all-electron LAPW single point with Bader charges (6 atoms, 900 k-points, spin-polarised): 11 min on 4 vCPUs (Intel Xeon).", "r²SCAN single point with Bader charges (6 atoms, 900 k-points, spin-polarised, 700 eV cutoff): 2.4 min on 4 vCPUs (Intel Xeon).", "Together these used 66 vCPU-minutes."]}}